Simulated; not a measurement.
{"formula": "CaYRhGe2", "space_group": "C2/m", "property": "optical response and colour of a metal", "method": {"name": "r²SCAN", "program": "dft", "known_error": "In our tests on 21 metals, its reflectance near 633 nm missed the measured one by 4 percentage points in the median, but by 19 to 28 in copper, TiN and AuAl₂, and in an earlier test by 38 in VN."}, "notes": ["The spectrum is that of independent particles, without local fields or spin–orbit coupling. The free electrons' damping isn't calculated, but taken as 0.1 eV. The transitions between bands are smeared by 0.1 eV, and their lifetimes, which would smooth peaks and dips, are left out.", "A reflectance is a flat surface's at normal incidence, and the colour is that of its mirror reflection in daylight. They and ε are means over polarisations. The film is free-standing and has that mean ε, and the sunlight is AM1.5G. The sphere is far smaller than the wavelength, and a value for a range is a mean over photon energy.", "The lowest plasmon is taken as the first energy at which ε₁ rises through zero with an ε₂ under 2, or under 5 if that zero is sharp. The strongest peak of energy loss can lie far higher. Over 8 eV ε₁ often grazes zero, so the plasmon can be many eV wide, and another zero could have counted. Its energy hasn't been tested against measurement."], "values": {"unscreened_plasma_energy_of_free_electrons_eV": 3.14, "least_unscreened_plasma_energy_over_polarisations_eV": 1.75, "polarisation_of_plasmon_and_onset": "in the direction in which the crystal conducts best", "lowest_plasmon_eV": 14.95, "interband_onset_eV": null, "reflectance_percent": {"450 nm": 42, "550 nm": 46, "633 nm": 48, "650 nm": 47}, "permittivity_at_633_nm": {"ε1": 3.6, "ε2": 16}, "interband_ε2": {"0.5 eV": 25, "0.75 eV": 23, "1 eV": 22, "1.25 eV": 20, "1.5 eV": 18, "2 eV": 16, "3 eV": 11, "5 eV": 7.1}, "colour_CIELAB": {"L*": 74, "a*": 0, "b*": 5, "C*": 5}, "sunlight_absorbed_by_an_opaque_piece_percent": 50, "daylight_through_a_10_nm_film_percent": 31, "width_of_hyperbolic_range_eV": 0.0, "absorption_of_a_small_sphere_in_water_um2_per_um3": {"400 to 700 nm": 18, "700 to 1350 nm": 6.3}, "mean_interband_ε2_from_800_to_2500_nm": 22}, "structure": {"cell": {"a": 10.657, "b": 4.259, "c": 10.418, "beta": 117.36}, "sites": [["Ca", "4i", 0.0046, 0, 0.3315], ["Y", "4i", 0.1863, 0, 0.1163], ["Rh", "4i", 0.2775, 0, 0.6575], ["Ge", "4i", 0.3459, 0, 0.4415], ["Ge", "4i", 0.4798, 0, 0.1128]], "relaxed_in": "r²SCAN", "starting_structure": "a calculated one from the Open Quantum Materials Database"}, "ground_state": {"method": "r²SCAN", "program": "dft", "energy_above_hull_meV_per_atom": 49, "magnetic_order": "none"}, "notes_on_the_results": {"notes": ["The free electrons' plasma energy is 3.14 eV (4.5 along b, 2.5 at 53° from a and 1.7 at 26° from c). The plasmon is given for light polarised in the direction in which the crystal conducts best. That polarisation's ε₁ first rises through zero at 2.27 eV, but with an ε₂ of 10 that is too damped to count as a plasmon. The lowest zero that is sharp, or has little loss, is the plasmon at 14.95 eV.", "For light polarised in the direction in which the crystal conducts best, the ε₂ of the transitions between bands is already over 1 at 0.3 eV, the lowest energy that is looked at, so no onset is given. A clear window, in which it stays under 1 just above the plasmon, is looked for only where the plasmon lies under 5 eV.", "At 633 nm, by axis, ε is −2.2 + 13i along b, 4.5 + 13i at 50° from a and 8.6 + 24i at 23° from c. Depending on the polarisation, the reflectance runs from 40 to 53%, a contrast of 14 points by the unrounded values.", "The absorption of a small sphere of it in water has no strong, clear peak between 0.5 and 5 eV, but rises to 60 μm² per μm³ by 5 eV. The sphere's plasmon needs ε₁ near −3.5 and a small ε₂.", "From 0.31 eV to 3.30 eV, ε₁ is negative for one polarisation and positive for another, and that is the widest of several such stretches. But to count as hyperbolic it has to be larger in size than ε₂ in both, and no such range is 0.05 eV wide. Within that stretch it comes nearest at 0.65 eV, where ε is −30 + 33i along b and 18 + 21i at 12° from c."]}, "run_times": {"this_property": ["r²SCAN single point with independent-particle optics (10 atoms, 300 k-points, 157 bands, k·p interpolation between the k-points): 53 s on 16 vCPUs (AMD EPYC)."]}}